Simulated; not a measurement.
{"formula": "LaMg2H7", "space_group": "P4_12_12", "property": "electronic permittivity and Born charges", "method": {"name": "HSE06 perturbation theory, with the ions held, on the structure from r²SCAN", "program": "dft", "known_error": "In our tests of HSE06 on 19 crystals without moments, the electronic permittivity was typically 2% from the measured one, and at worst 35% too low."}, "notes": ["The indices and the reflectance, at normal incidence, hold well below the gap and above the vibrations, and the polarisability is by Clausius and Mossotti's relation. A single permittivity is a mean over directions, and the single index and the reflectance follow from the mean electronic permittivity. The principal indices are listed lowest first, and the birefringence is their spread.", "Tensors have x along a and y in the plane of a and b, and a Born tensor is that of the atom at its site's listed position, with a row for each direction of the field. An element's sites are numbered in the structure's order.", "The structure's stability wasn't tested in HSE06.", "The remaining notes are on the crystal's structure and ground state.", "The gap in r²SCAN is typically 20 to 30% too narrow, by our tests."], "caution": "Some of these results are doubtful; see the notes after them.", "structure": {"cell": {"a": 6.334, "c": 9.542}, "sites": [["La", "4a", 0.2285, 0.2285, 0], ["Mg", "8b", 0.023, 0.7375, 0.8993], ["H", "4a", 0.7404, 0.7404, 0], ["H", "8b", 0.0337, 0.9684, 0.3793], ["H", "8b", 0.0635, 0.434, 0.8229], ["H", "8b", 0.1655, 0.699, 0.5059]], "relaxed_in": "r²SCAN", "starting_structure": "a calculated one from the Materials Project"}, "values": {"electronic_permittivity": 5.38, "refractive_index": 2.32, "principal_refractive_indices": [2.31, 2.31, 2.336], "birefringence": 0.026, "reflectance_below_the_gap": 0.158, "electronic_polarisability_Å3_per_formula_unit": 13.6, "electronic_permittivity_tensor": [[5.34, 0, 0], [0, 5.34, 0], [0, 0, 5.46]], "born_charges_e": [{"site": "La", "mean": 3.41, "tensor": [[3.39, -0.03, -0.05], [-0.03, 3.39, 0.05], [-0.02, 0.02, 3.44]]}, {"site": "Mg", "mean": 2.08, "tensor": [[2.0, 0.01, 0.11], [0.11, 2.15, 0.18], [0.06, 0.1, 2.09]]}, {"site": "H1", "mean": -1.05, "tensor": [[-0.99, 0.03, -0.02], [0.03, -0.99, 0.02], [-0.01, 0.01, -1.15]]}, {"site": "H2", "mean": -1.11, "tensor": [[-1.18, 0, 0.31], [-0.01, -1.17, 0.01], [0.27, -0.03, -0.98]]}, {"site": "H3", "mean": -1.04, "tensor": [[-1.11, -0.01, -0.22], [-0.07, -0.98, 0.09], [-0.16, 0.13, -1.03]]}, {"site": "H4", "mean": -1.11, "tensor": [[-1.2, 0.04, 0.04], [0.08, -0.91, 0.03], [0.06, 0.09, -1.22]]}]}, "ground_state": {"method": "r²SCAN", "program": "dft", "energy_above_hull_meV_per_atom": 0, "magnetic_order": "none"}, "notes_on_the_results": {"notes": ["Those differ slightly, which adds to the error of any difference between the runs, and can by itself fail a check.", "The field's k-mesh was a little too coarse. So HSE06's response is corrected by two thirds of the change that r²SCAN shows from that mesh to a converged one, since HSE06's electronic permittivity changed by about that share in our tests. Uncorrected, the mean electronic permittivity is 5.23."]}, "run_times": {"this_property": ["HSE06 single point (40 atoms, 8 k-points): 17 s on 16 vCPUs (Intel Xeon).", "HSE06 DFPT permittivity and Born charges with their ground state (40 atoms, 8 k-points): 8.6 min on 16 vCPUs (AMD EPYC).", "r²SCAN DFPT permittivity and Born charges with their ground state (40 atoms, 8 k-points): 32 s on 16 vCPUs (AMD EPYC).", "r²SCAN DFPT permittivity and Born charges with their ground state (40 atoms, 36 k-points, further k-points of its own for the field's response): 16 s on 16 vCPUs (AMD EPYC).", "Together these used 2.6 vCPU-hours."]}}